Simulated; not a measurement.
{"fragment": "AlHCl", "formula": "AlHCl", "face": "Al₃Ta(110)", "about": "Part of a network of reactions for the thermal atomic layer deposition of Al3Ta on itself. The slab was cut from the crystal at rev-vdW-DF2's lattice (a = 3.846, c = 8.550 Å), and is 8.1 Å thick, with its lowest 57% of atoms held and Al outermost. In rev-vdW-DF2 it had the lowest surface energy of 23 endings of 9 low-index faces that aren't polar, each in its smallest cell, at chemical potentials midway between those of the film's equilibria with its two neighbouring solids. In rev-vdW-DF2's tests of this slab with Cl, CO and an adatom, a finer k-mesh than the energies' moved an energy of adsorption by up to 0.01 eV (0.7%), a wider cell (where the site was the same) by 0.01 eV (0.6%), and more held layers by 0.04 eV (2.3%), where the percentages are of those energies' mean size.", "method": "Plane-wave PAW DFT. rev-vdW-DF2 made the structures and vibrations, from starts that learned potentials proposed, and r²SCAN+rVV10, optB88-vdW and RPBE are single points on those structures. optB88-vdW is close kin to rev-vdW-DF2, so their agreement shows little, and RPBE has no dispersion, so it binds large fragments too weakly. A star marks what is adsorbed. Each fragment is alone in its cell on a clean face, where a film that grows is crowded and rough. Energies are electronic, with no zero-point energy unless they say so. The slab is Al66Ta18, with its lowest 48 atoms held, in a cell of 1.40 nm² by 25 Å, with a dipole correction. Its k-mesh is 2×2 shifted for structures and 3×3 for energies, which are extrapolated from a Gaussian smearing of 0.2 eV. Each energy had a search for lower electronic states. rev-vdW-DF2's also tested for a magnet, and the other methods have spin only where it found one. Free molecules and solids were relaxed in rev-vdW-DF2 too, in cells and meshes of their own, and each method has one cutoff for them and the slab. Atoms count as bonded within 1.22 times the sum of their covalent radii plus 0.1 Å, and hollows of different stacking aren't told apart. Wavenumbers are with the slab held still, so by the reduced mass the stretch of a bond to one of its atoms is too low, by up to about half where that atom is much the lighter.", "search": "The learned potential PET-MAD relaxed 40 starts, which were made by docking it at random sites. It then tried 16 changes to the lowest. Another learned potential relaxed 96 more starts. DFT relaxed 4 of the proposed structures.", "known_errors": ["Against 9 binding energies of H, O and small molecules on Ru, Rh and Ir, derived from measurements, the mean absolute error was 0.33 eV (29% of the mean size) in rev-vdW-DF2, 0.49 (43%) in r²SCAN+rVV10, 0.33 (29%) in optB88-vdW and 0.29 (25%) in RPBE. In rev-vdW-DF2, all of them were too strong. RPBE's error is mostly that of NH₃ and two alkanes, which it binds too weakly or not at all. In rev-vdW-DF2, 7 differences between them of over 0.2 eV (0.61 on average) were 25% off, and 100% had the right sign. So rev-vdW-DF2 missed our pass mark (0.2 eV and 25%, with differences under 50% off and 85% right in sign). Trends between faces are barely tested. No measured case had a halogen, a precursor or a large ligand, or was on Mo or a compound.", "In all 26 whole reactions that were checked against tabulated enthalpies (of metal halides, carbonyls and RuO₄), all four methods put the way from the gaseous precursor to the film too far uphill, by a mean 1.6 to 1.9 eV a molecule (47% to 57% of the mean size). Their spread doesn't show this error, and how it's shared among the steps is unknown.", "A random 75 early fragments were searched again, about three times as hard and from another seed. In rev-vdW-DF2 that found a state over 0.1 eV lower (3% of a mean formation energy) in 6 of them, by at most 0.8 eV. The larger ones among them had had about 50 to 65 starts on PET-MAD, where later ones have 112."], "first_starts_that_became_something_else_on_PET-MAD": {"Al* + Cl* + H*": 1, "AlCl* + H*": 1}, "formation_energy_eV": {"reaction": "Al(solid) + HCl(g) → AlHCl*", "rev-vdW-DF2": -1.66, "r²SCAN+rVV10": -1.77, "optB88-vdW": -1.78, "RPBE": -1.31, "range": "0.47 eV, 29% of their mean size (0.12 eV without RPBE)", "signs": "agree"}, "in_rev-vdW-DF2": {"bonded": "Al to 3 Al and 1 Ta; H to 1 Al", "bonds_to_the_slab_Å": {"Al1–Al(s)": [2.62, 2.87, 3.0], "Al1–Ta(s)": [2.64], "H3–Al(s)": [1.78]}, "own_bonds_Å": {"Al1–Cl2": 2.13, "Al1–H3": 1.77}, "bader_charge_e": -0.44, "bader_charges_e": {"Al1": 1.23, "Cl2": -0.82, "H3": -0.86}, "work_function_eV": {"clean": 4.01, "with_it": 4.37}, "d_band_centre_of_the_bonded_atoms_when_clean_eV": 0.47, "largest_move_of_a_slab_atom_Å": 0.18, "wavenumbers_cm-1": "34 56 115 173 229 484 515 1148 1267", "poses_and_their_eV_above_it_on_the_structures_mesh": [["Al to 3 Al and 1 Ta; H to 1 Al", 0.0], ["Al to 4 Al and 1 Ta; Cl to 1 Al", 0.04]], "structure_Å": "Al1 0.00 0.00 1.35; Cl2 -0.70 -0.68 3.25; H3 1.10 1.32 1.77; Ta(s) -0.27 -0.26 -1.25; Al(s) 1.13 -2.43 -0.01; Al(s) -1.64 1.92 -0.02; Al(s) 1.18 1.98 0.12"}, "run_times": ["a search for a fragment's poses with the learned potential PET-MAD (87 atoms): 188 s on 16 vCPUs (AMD EPYC).", "relaxations with a learned potential, and not DFT (87 atoms): 17 s on one shared H100.", "rev-vdW-DF2 relaxation of a slab, 5 runs (84 to 87 atoms): 35 to 519 s each on 16 vCPUs (AMD EPYC, Intel Xeon).", "rev-vdW-DF2 single point on a slab, with a search for lower electronic states, 4 runs (84 to 87 atoms): 18 to 480 s each on 16 vCPUs (AMD EPYC, Intel Xeon).", "r²SCAN+rVV10 single point on a slab, with a search for lower electronic states, 2 runs (84 to 87 atoms): 126 to 150 s each on 16 vCPUs (AMD EPYC).", "optB88-vdW single point on a slab, with a search for lower electronic states, 2 runs (84 to 87 atoms): 29 to 103 s each on 16 vCPUs (AMD EPYC, Intel Xeon).", "RPBE single point on a slab, with a search for lower electronic states, 2 runs (84 to 87 atoms): 28 to 101 s each on 16 vCPUs (AMD EPYC, Intel Xeon).", "rev-vdW-DF2 force constants of an adsorbate by finite differences in the DFT code (87 atoms): 185 s on 16 vCPUs (AMD EPYC)."]}